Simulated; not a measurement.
{"formula": "Ni2CuB", "space_group": "C2/m", "property": "orbital make-up of the electronic states", "method": {"name": "r²SCAN, with Löwdin's projections of the states", "program": "our DFT code", "known_error": "In our tests on 61 crystals, our DFT code and VASP agreed within 0.05 eV on a centre and 1 point on a share nine times in ten, but another choice of orbitals often changes a share by 10 to 60% of itself, and typically moves a centre by 0.1 eV, or by 0.3 for an early metal's d and 0.7 for a metal's p."}, "notes": ["Our DFT code projects the states on free atoms' orbitals, made orthogonal by Löwdin's method, and our own script averages over energy, so counts and shares are approximate.", "A shell's centre is the mean energy of the middle 80% of its filled states, over all its element's atoms, and its marks are the means around their 10% and 90% points. Its count includes its share of the bonds, so a formally empty shell has one too.", "Energies are from the Fermi level, and states are counted down to −12 eV, or −17 for B 2p. A shell may have gaps between its marks, so its centre is a mean and needn't be a level. Weight in a distant band can pull a mark far out, and the centre too.", "Densities of states are of both spins, and are converged to about 5%, except beside narrow peaks and in dips. Those at the Fermi level are averaged over about 0.1 eV, so beside a steep edge they take in its tail.", "The rest of the states lies in shells that aren't named, such as most elements' outer s, or in no orbital, as between the atoms. Most metals' empty p shells aren't projected on, so their neighbours' counts and shares take in part of that weight."], "values": {"filled_shells": {"Ni 3d": {"electrons_per_atom": 8.8, "centre_eV": -2.35, "lower_mark_eV": -4.7, "upper_mark_eV": -0.9}, "Cu 3d": {"electrons_per_atom": 9.7, "centre_eV": -2.84, "lower_mark_eV": -4.2, "upper_mark_eV": -1.4}, "B 2p": {"electrons_per_atom": 2.8, "centre_eV": -5.51, "lower_mark_eV": -9.0, "upper_mark_eV": -2.1}}, "states_at_the_fermi_level_per_eV_per_atom": 0.4, "mean_states_per_eV_per_atom_in_ranges_from_the_fermi_level": {"−1.5 to 0 eV": 1.27, "−0.3 to 0 eV": 0.42, "0 to 0.3 eV": 0.37, "0 to 1.5 eV": 0.33}, "shares_at_the_fermi_level_percent": {"Ni 3d": 59, "B 2p": 14, "Cu 3d": 10, "the rest": 18}, "states_at_the_fermi_level_per_eV_per_atom_of_its_element": {"Ni 3d": 0.47, "Cu 3d": 0.15, "B 2p": 0.22}}, "structure": {"cell": {"a": 9.45, "b": 2.759, "c": 5.842, "beta": 93.6}, "sites": [["Ni", "4i", 0.0393, 0, 0.2991], ["Ni", "4i", 0.2314, 0, 0.666], ["Cu", "4i", 0.3682, 0, 0.0327], ["B", "4i", 0.4061, 0, 0.4447]], "relaxed_in": "r²SCAN", "starting_structure": "a calculated one from the Alexandria database"}, "ground_state": {"method": "r²SCAN", "program": "our DFT code", "energy_above_hull_meV_per_atom": 43, "magnetic_order": "none"}, "notes_on_the_results": {"notes": ["Within 1.5 eV of the Fermi level the density of states, per eV and atom and averaged over about 0.1 eV, is highest (2.38) at −1.10 eV. Within 1.5 eV of the Fermi level it is lowest (0.17) at the upper end of that range."]}, "run_times": {"this_property": ["Our DFT code, r²SCAN single point with density of states (8 atoms, 1,014 k-points, 6,875-point k-mesh for the density of states): 48 s on 16 vCPUs (AMD EPYC)."]}}